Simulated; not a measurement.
{"formula": "BaSi2O5", "space_group": "Pnma", "property": "relaxed structure and ground state", "method": {"name": "r²SCAN", "program": "dft", "in_general": "The crystal is relaxed with density functional theory in a plane-wave PAW code, using r²SCAN, a meta-GGA functional, with spin. DFT starts from a learned potential's guess (PET-MAD or PET-OMat) where that lies near the starting structure, and from the starting structure too where the guess goes far. A few collinear magnetic orders are tried wherever a moment survives, and the relaxation keeps the starting symmetry unless such an order lowers it. All this is at 0 K, for perfectly ordered crystals, without zero-point energy, spin–orbit coupling, a Hubbard U or long-range dispersion forces."}, "structure": {"cell": {"a": 13.56, "b": 7.699, "c": 4.632}, "sites": [["Ba", "4c", 0.0437, 0.25, 0.2155], ["Si", "8d", 0.1834, 0.5481, 0.6378], ["O", "4c", 0.3383, 0.25, 0.0446], ["O", "8d", 0.0865, 0.0374, 0.7618], ["O", "8d", 0.219, 0.0541, 0.3458]], "relaxed_in": "r²SCAN", "starting_structure": "a measured one from the Crystallography Open Database", "before_relaxation": {"space_group": "Pnma", "cell": {"a": 13.53, "b": 7.69, "c": 4.63}, "sites": [["Ba", "4c", 0.045, 0.25, 0.213], ["Si", "8d", 0.183, 0.55, 0.637], ["O", "4c", 0.348, 0.25, 0.02], ["O", "8d", 0.084, 0.03, 0.772], ["O", "8d", 0.22, 0.06, 0.354]]}}, "values": {"volume_Å3_per_atom": 15.11, "density_g_per_cm3": 3.76, "formation_energy_eV_per_atom": -3.175, "cohesive_energy_eV_per_atom": 6.37, "band_gap_eV": 5.5, "least_direct_gap_eV": 5.67, "magnetic_order": "none"}, "measured": ["Measured at an unlisted temperature: a = 13.530 Å, b = 7.690 Å and c = 4.630 Å (Douglass, American Mineralogist 43, 517, 1958; COD 9000082). The relaxed volume is 0.4% larger. In the measured cell, the relaxed fractional coordinates put every atom within 0.18 Å of its measured place."], "notes_on_the_results": {"notes": ["Relaxed BaSi₂O₅: space group Pnma, 32 atoms in the primitive cell, 15.11 Å³ per atom, 3.76 g/cm³", "Neighbours: Ba has 9 O at 2.73 to 3.07 Å. Si has 4 O (1 at 1.58 and 3 at 1.64 Å) [SiO₄ tetrahedron, angles 105 to 118°]. O1 has 2 Si at 1.64 Å (143° apart) and 1 Ba at 3.00 Å. O2 has 1 Si at 1.58 Å and 3 Ba (1 at 2.73, 1 at 2.83 and 1 at 3.07 Å). O3 has 2 Si at 1.64 Å (135° apart) and 1 Ba at 2.88 Å. The shortest Si–Si distance is 3.03 Å and Ba–Si 3.52 Å.", "DFT ends in this structure both from the starting structure and from a learned potential's guess.", "Formation energy: −3.175 eV per atom, from bcc Ba (space group Im-3m), Si (space group Fd-3m) and O₂ molecules.", "Magnetism: no moments survive from a start with parallel spins.", "Band gap (r²SCAN): 5.50 eV, indirect, from the zone-boundary point k = (0, 0.5, 0) to Γ. The least direct gap is 5.67 eV, at Γ. Here k is in the reciprocal axes of the conventional cell."]}, "run_times": {"this_calculation": ["The learned potential PET-MAD, first guess at the structure, which DFT may not use (32 atoms): 14 s on 4 vCPUs (AMD EPYC).", "r²SCAN single point, 2 runs (32 atoms, 24 k-points, spin-polarised): 21 to 29 s each on 4 vCPUs (AMD EPYC).", "r²SCAN single point (32 atoms, 108 k-points): 8 s on 16 vCPUs (AMD EPYC).", "r²SCAN relaxation, 2 runs (32 atoms, 6 steps): 7 s (24 k-points) and 12 s (12 k-points) on 16 vCPUs (AMD EPYC).", "r²SCAN single point with band energies (32 atoms, 24 k-points, bands at 45 k-points): 19 s on 16 vCPUs (AMD EPYC).", "r²SCAN single point with band energies (32 atoms, 24 k-points, bands at 8 k-points): 17 s on 4 vCPUs (AMD EPYC).", "Together these used 18 vCPU-minutes."]}}